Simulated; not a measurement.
{"formula": "Ra2Ca2Sb2O", "space_group": "I4/mmm", "property": "electric field gradients and quadrupole couplings", "method": {"name": "r²SCAN+rVV10", "program": "dft", "known_error": "In our tests on 74 crystals, 83 quadrupole couplings of various elements lay typically 10% from the measured ones, and within 25% four times in five, though small ones can be far off."}, "notes": ["The gradients are for atoms at rest. Vzz is the tensor's principal value of largest size. A coupling is the size of eQVzz/h, for the isotope's tabulated quadrupole moment Q (Stone, IAEA, INDC(NDS)-0833, 2021).", "Spin–orbit coupling is left out, which can move the gradients at and beside Sb. In our tests it moved some heavy elements' by next to nothing, and Bi's in Bi₂Se₃ by over half.", "We haven't compared a gradient at Ra with measurement, so the known error doesn't cover it.", "The remaining notes are on the crystal's structure and ground state.", "Nearly all the compounds of Ra from which the hull is built are copies of like elements' compounds, so a missing competing phase is likelier than usual.", "Without spin–orbit coupling, a narrow gap in r²SCAN+rVV10 of a compound of Sb, Te, Hg or Tl can be too wide as well as too narrow.", "With spin–orbit coupling a gap in r²SCAN+rVV10 is usually too narrow, so it needn't be nearer the real one than the gap without."], "structure": {"cell": {"a": 4.946, "c": 18.036}, "sites": [["Ra", "4e", 0, 0, 0.1659], ["Ca", "4c", 0, 0.5, 0], ["Sb", "4e", 0, 0, 0.3773], ["O", "2a", 0, 0, 0]], "relaxed_in": "r²SCAN+rVV10", "starting_structure": "a guess, made by putting other elements into another crystal's structure, with its cell estimated from like compounds, by learned potentials and a fit to DFT's volumes"}, "values": {"sites": {"Ra": {"Vzz_1e21_V_per_m2": 2.42, "asymmetry": 0.0}, "Ca": {"Vzz_1e21_V_per_m2": -3.15, "asymmetry": 0.11, "isotope": "43Ca", "quadrupole_coupling_size_MHz": 3.11, "highest_NQR_line_MHz": 0.666}, "Sb": {"Vzz_1e21_V_per_m2": 3.3, "asymmetry": 0.0, "Vzz_axis": "along c", "isotope": "121Sb", "quadrupole_coupling_size_MHz": 43.4, "highest_NQR_line_MHz": 13.0}, "O": {"Vzz_1e21_V_per_m2": 0.119, "asymmetry": 0.0, "isotope": "17O", "quadrupole_coupling_size_MHz": 0.074, "highest_NQR_line_MHz": 0.022}}}, "ground_state": {"method": "r²SCAN+rVV10", "program": "dft", "energy_above_hull_meV_per_atom": 0, "magnetic_order": "none"}, "notes_on_the_results": {"notes": ["By Löwdin's projections, Sb's p orbital along the axis of Vzz holds 1.37 electrons, and the two across it 1.35 each on average. These counts move charge from anions to cations, so they compare only between sites with like neighbours, and to about 0.03 electron. In our tests an imbalance of under 0.2 electron followed the gradient poorly."]}, "run_times": {"this_property": ["r²SCAN+rVV10 single point with electric field gradients (7 atoms, 243 k-points): 25 s on 4 vCPUs (Intel Xeon).", "r²SCAN+rVV10 single point (7 atoms, 243 k-points): 33 s on 4 vCPUs (Intel Xeon).", "Together these used 3.9 vCPU-minutes."]}}